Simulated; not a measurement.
{"formula": "Y4Ga2O9", "space_group": "P2_1/c", "property": "point defect", "of": {"defect": "Si on Ga's site", "site": ["Ga", "4e", 0.4463, 0.1678, 0.1209]}, "method": {"name": "HSE06 supercell at one k-point, with the atoms held where r²SCAN left them after a search in PBEsol, and corrected for its size", "program": "VASP 6.6.1, with our DFT code for the band gap and the permittivities, and pydefect 0.10.1 for the correction"}, "notes": ["Only the nearest neighbours are listed, so longer bonds may be left out.", "The remaining notes are on the crystal's structure and ground state.", "The gap in r²SCAN is typically 20 to 30% too narrow, by our tests."], "caution": "Some of these results are doubtful; see the notes after them.", "structure": {"cell": {"a": 7.359, "b": 10.535, "c": 11.307, "beta": 107.87}, "sites": [["Y", "4e", 0.0841, 0.115, 0.4095], ["Y", "4e", 0.236, 0.6183, 0.7201], ["Y", "4e", 0.2741, 0.1001, 0.7995], ["Y", "4e", 0.4079, 0.6309, 0.058], ["Ga", "4e", 0.0851, 0.6729, 0.3914], ["Ga", "4e", 0.4463, 0.1678, 0.1209], ["O", "4e", 0.0251, 0.5149, 0.3266], ["O", "4e", 0.0351, 0.2345, 0.7478], ["O", "4e", 0.1179, 0.7393, 0.5455], ["O", "4e", 0.1882, 0.0058, 0.6052], ["O", "4e", 0.3136, 0.2356, 0.9719], ["O", "4e", 0.3213, 0.7315, 0.387], ["O", "4e", 0.3342, 0.0009, 0.3915], ["O", "4e", 0.4333, -0.0018, 0.141], ["O", "4e", 0.4783, 0.2467, 0.7688]], "relaxed_in": "r²SCAN", "starting_structure": "a calculated one from the Materials Project"}, "values": {"host_band_gap_eV": 5.34, "stable_charges": [1, -1], "transition_levels": [{"charges": "+1/-1", "above_valence_band_eV": 4.25, "below_conduction_band_eV": 1.09}]}, "ground_state": {"method": "r²SCAN", "program": "our DFT code", "energy_above_hull_meV_per_atom": 29, "magnetic_order": "none"}, "notes_on_the_results": {"notes": ["Charges from +1 to −1 were calculated, in a supercell of 120 atoms whose images lie 11.4 Å apart. There, at one mean-value k-point, away from Γ, VASP relaxed 13 defect structures with PBEsol, and then, with r²SCAN, the best at each charge that the defect held. A relaxation stops, often at its first step in the second functional, once it is predicted to gain under 4 meV more in the first or 8 meV in the second, and that gain is counted. One that runs out of steps may have up to 50 meV left. The size correction (after Kumagai and Oba) uses a static permittivity of 12.8 to 14.7 by axis. Of two sites it is on the one that is lowest at a charge of +1, by 0.13 eV in PBEsol. Its other charges were started only there, and on another site its levels may differ.", "VASP then ran HSE06 on four of the defect's structures and on the perfect cell, with the atoms held. Those are the states that were stable in r²SCAN or might become so, and the hybrid hasn't tested any other charge. The valence-band top is the perfect cell's highest level, moved by r²SCAN's step from its k-point to the true top, and the gap of 5.3 eV is HSE06's by our DFT code.", "As the Fermi level rises through the gap, the defect's charge goes from +1 to −1. (+1/−1) lies 4.25 eV above the valence-band top and 1.09 eV below the conduction-band bottom. It takes more than one electron at once (negative U), and there the charge 0 lies 0.63 eV higher.", "Counting from the valence-band top, the study from r²SCAN's energies, in the same gap, has (+1/−1) at 4.13 eV. Not all of that study's levels are settled.", "At a charge of +1, it has 4 O at 1.62 to 1.66 Å, where Ga had 4 O at 1.81 to 1.86 Å. At a charge of −1, it has 4 O at 1.62 to 1.66 Å, where Ga had 4 O at 1.81 to 1.86 Å, and one Ga atom has moved 0.9 Å away from the defect's site.", "HSE06 often makes so wide a gap too narrow, by a few tenths of an eV or, in the widest, by over 2 eV, so levels may lie further from one edge or both than is given, and one just inside the true gap may be missed."], "on_the_method": {"known_error": "Twenty donors' levels were 0.13 eV from measured ones on average, but the eight deeper than 0.1 eV were 0.3 off and the worst 1.2."}}, "run_times": {"this_property": ["Our DFT code, r²SCAN single point (60 atoms, 12 k-points): 13 s on 16 vCPUs (Intel Xeon).", "Our DFT code, HSE06 single point with band energies (60 atoms, 6 k-points, bands at 1 k-point): 2.7 min on 32 vCPUs (Intel Xeon).", "Our DFT code, r²SCAN single point with band energies (60 atoms, 24 k-points, bands at 4 k-points): 22 s on 16 vCPUs (Intel Xeon).", "Our DFT code, r²SCAN DFPT Γ-point phonons, permittivity and Born charges with their ground state (60 atoms, 12 k-points, further k-points of its own for the field's response): 8.4 min on 16 vCPUs (Intel Xeon).", "pydefect, finite-size charge corrections, 17 runs: 2 to 5 s each on 4 vCPUs, summing to 47 s.", "Its runs, timed or not, include those on the perfect crystal, and the semilocal search for the defect's structures."]}}